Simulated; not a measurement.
{"formula": "Ba3MgW2O9", "space_group": "C2", "property": "electric field gradients and quadrupole couplings", "method": {"name": "r²SCAN+U (U = 3 eV on W)", "program": "dft", "known_error": "In our tests on 74 crystals, none a known magnet or with a U, 83 quadrupole couplings lay typically 10% from the measured ones, but small ones can be far off, and in four salts with nearly degenerate d orbitals Fe's Mössbauer splittings were mostly 1.6 to 3 times too large."}, "notes": ["The gradients are for atoms at rest. Vzz is the tensor's principal value of largest size. A coupling is the size of eQVzz/h, for the isotope's tabulated quadrupole moment Q (Stone, IAEA, INDC(NDS)-0833, 2021). A site's number counts its element's sites in the structure's order.", "Spin–orbit coupling is left out, which can move the gradients at and beside W. In our tests it moved some heavy elements' by next to nothing, and Bi's in Bi₂Se₃ by over half.", "We haven't compared a gradient at W with measurement, so the known error doesn't cover it.", "The gradients are those of the magnetic state, whose order, uneven filling of the orbitals or slight distortion can give a site a gradient or an asymmetry that the structure's symmetry forbids. Where it makes a site's atoms differ, the largest is given. An NQR line leaves out the hyperfine field of that order, which would split it.", "The remaining notes are on the crystal's structure and ground state.", "The gap in r²SCAN+U may be too narrow, but a U on Mo or W can also open a gap in a crystal that is really a metal.", "The magnetic orders were compared without spin–orbit coupling, which is strong on W, and can change which is lowest.", "r²SCAN+U can choose the wrong magnetic order, or give one to a crystal that really has none.", "A U can give moments to a compound with one d electron that really has none, as it does the metal SrVO₃, and VO₂, whose ions really pair.", "With a U, an order of the d orbitals can distort a crystal far more than it really does."], "caution": "Some of these results are doubtful; see the notes after them.", "structure": {"cell": {"a": 10.052, "b": 5.722, "c": 7.056, "beta": 90.91}, "sites": [["Ba", "2a", 0, 0, 0], ["Ba", "4c", 0.1667, 0.4935, 0.3391], ["Mg", "2b", 0, 0.9993, 0.5], ["W", "4c", 0.1658, 0.4955, 0.8272], ["O", "2a", 0, 0.4971, 0], ["O", "4c", 0.0864, 0.2503, 0.6745], ["O", "4c", 0.0872, 0.7345, 0.6806], ["O", "4c", 0.1725, 0.9902, 0.3271], ["O", "4c", 0.2472, 0.2667, 0.0014]], "relaxed_in": "r²SCAN+U (U = 3 eV on W)", "starting_structure": "a calculated one from the Alexandria database"}, "values": {"sites": {"Ba1": {"Vzz_1e21_V_per_m2": 2.37, "asymmetry": 0.92, "isotope": "137Ba", "quadrupole_coupling_size_MHz": 13.5, "highest_NQR_line_MHz": 7.66}, "Ba2": {"Vzz_1e21_V_per_m2": 2.59, "asymmetry": 0.81, "isotope": "137Ba", "quadrupole_coupling_size_MHz": 14.8, "highest_NQR_line_MHz": 8.16}, "Mg": {"Vzz_1e21_V_per_m2": -0.156, "asymmetry": 0.61, "Vzz_axis": "at 45° to its shortest bond (to O)", "isotope": "25Mg", "quadrupole_coupling_size_MHz": 0.749, "highest_NQR_line_MHz": 0.211}, "W": {"Vzz_1e21_V_per_m2": -7.67, "asymmetry": 0.49}, "O1": {"Vzz_1e21_V_per_m2": 5.57, "asymmetry": 0.01, "isotope": "17O", "quadrupole_coupling_size_MHz": 3.45, "highest_NQR_line_MHz": 1.03}, "O2": {"Vzz_1e21_V_per_m2": -4.11, "asymmetry": 0.83, "isotope": "17O", "quadrupole_coupling_size_MHz": 2.55, "highest_NQR_line_MHz": 0.692}, "O3": {"Vzz_1e21_V_per_m2": 1.11, "asymmetry": 0.31, "isotope": "17O", "quadrupole_coupling_size_MHz": 0.688, "highest_NQR_line_MHz": 0.203}, "O4": {"Vzz_1e21_V_per_m2": 3.88, "asymmetry": 0.85, "isotope": "17O", "quadrupole_coupling_size_MHz": 2.4, "highest_NQR_line_MHz": 0.652}, "O5": {"Vzz_1e21_V_per_m2": 3.72, "asymmetry": 0.26, "isotope": "17O", "quadrupole_coupling_size_MHz": 2.3, "highest_NQR_line_MHz": 0.681}}}, "ground_state": {"method": "r²SCAN+U", "program": "dft", "energy_above_hull_meV_per_atom": 43, "magnetic_order": "antiferromagnetic"}, "notes_on_the_results": {"notes": ["Where the asymmetry is near 1, Vzz's sign and axis say little.", "The remaining notes are on the crystal's structure and ground state.", "The crystal's relaxation began in space group P-3m1 with 15 atoms in the primitive cell, and didn't keep that symmetry.", "The lowest calculated mixture of competing phases rests on the fitted energy of W, with which that metal's compounds are usually off by 0.1 eV for each of its atoms, and seldom by over 0.3. Alloys and other metal-rich compounds of W are left out in r²SCAN+U, and one of them might lower the mixture.", "The electrons with a U may settle in several states, and this is the lowest that a search found in this cell."]}, "run_times": {"this_property": ["r²SCAN+U single point with electric field gradients (30 atoms, 120 k-points, spin-polarised): 2.3 min on 16 vCPUs (AMD EPYC)."]}}